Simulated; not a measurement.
{"material": "amorphous Si₅₂La₃₅Al₁₃ oxide", "nominal_atomic_percent": {"Al": 4.71, "La": 12.68, "O": 63.77, "Si": 18.84}, "how_its_cells_were_made": "The learned potential PET-MAD-S 1.6 cooled 6 melts of about 101 atoms (starting temperature 3900 to 4200 K) at 85 to 93 K/ps, with its pressure corrected to DFT's, to 45% of their starting temperature, and then to 300 K in a few ps. VASP, in r²SCAN+rVV10 without spin, then relaxed each glass's atoms and volume at 0 K. Springs kept the hot anions from pairing. So fast a quench leaves more disorder than a real glass has, and the composition may really crystallise or unmix.", "cell": "Number 1 of 6. One cell's values scatter about the glass's.", "atoms_in_the_cell": {"Al": 5, "La": 13, "O": 65, "Si": 19}, "structure": {"method": "A learned potential's quench, last relaxed in r²SCAN+rVV10 by our DFT code.", "cubic_cell_side_angstrom": 11.257, "positions_angstrom": {"Al": [[0.63, 8.46, 0.49], [6.63, 10.41, 9.22], [10.85, 7.71, 3.07], [7.21, 1.61, 11.17], [3.57, 10.42, 8.88]], "La": [[1.55, 2.68, 9.15], [3.89, 3.75, 5.7], [5.73, 2.18, 8.45], [4.62, 4.25, 0.77], [4.29, 7.81, 11.01], [2.83, 10.89, 1.08], [9.35, 0.33, 8.03], [9.94, 11.11, 1.41], [6.38, 9.98, 5.96], [1.8, 0.23, 5.17], [6.16, 6.41, 7.16], [10.09, 5.73, 8.13], [7.75, 5.58, 3.89]], "O": [[1.75, 5.18, 5.87], [8.58, 2.39, 0.7], [3.47, 7.58, 3.83], [3.9, 10.16, 10.6], [7.82, 6.06, 8.83], [7.37, 0.69, 9.69], [6.16, 3.86, 6.69], [1.49, 6.09, 8.37], [5.98, 6.03, 10.69], [5.37, 5.71, 4.53], [0.86, 3.73, 2.05], [0.52, 4.58, 10.07], [0.77, 10.08, 10.98], [2.27, 1.61, 2.78], [11.08, 10.07, 8.41], [3.98, 1.41, 4.77], [11.06, 1.06, 9.63], [3.55, 8.59, 8.65], [4.1, 3.5, 3.1], [0.79, 7.2, 10.6], [10.08, 7.49, 6.71], [8.38, 7.33, 11.05], [3.0, 5.66, 10.61], [9.01, 9.99, 10.86], [8.29, 5.24, 6.32], [2.12, 0.17, 9.13], [7.54, 7.82, 5.8], [6.31, 10.43, 3.38], [5.91, 2.69, 10.76], [7.21, 0.95, 6.03], [6.55, 9.08, 10.37], [3.1, 10.26, 6.82], [8.45, 4.8, 11.02], [3.88, 5.7, 7.21], [4.65, 1.01, 2.18], [0.47, 1.2, 1.12], [7.03, 4.37, 1.94], [6.63, 1.78, 3.51], [7.01, 0.41, 1.19], [8.88, 0.73, 3.97], [9.42, 7.43, 4.09], [9.17, 9.75, 5.34], [3.57, 2.75, 7.93], [5.18, 11.03, 8.39], [1.62, 2.67, 5.48], [8.3, 2.85, 7.82], [10.61, 8.71, 1.64], [4.61, 6.27, 1.91], [2.27, 7.71, 6.47], [11.12, 3.86, 7.11], [0.96, 8.27, 3.96], [11.09, 10.8, 3.62], [7.59, 8.98, 1.59], [4.87, 9.22, 1.58], [2.58, 2.58, 0.33], [4.88, 8.29, 6.43], [7.61, 9.95, 7.86], [2.77, 10.13, 3.45], [10.67, 0.57, 5.99], [6.15, 7.79, 3.4], [9.5, 4.32, 2.3], [8.16, 3.15, 5.03], [10.99, 4.3, 4.4], [0.06, 6.16, 2.46], [2.15, 8.47, 1.53]], "Si": [[10.01, 11.05, 4.76], [7.81, 3.71, 6.57], [2.33, 8.58, 3.22], [1.48, 2.37, 1.5], [3.81, 1.95, 3.27], [0.61, 10.87, 9.52], [9.14, 8.09, 5.59], [6.2, 9.07, 2.41], [4.8, 6.77, 3.42], [6.19, 0.58, 2.53], [8.38, 3.94, 1.14], [7.57, 6.05, 10.43], [11.04, 4.65, 2.8], [7.94, 8.87, 11.23], [7.73, 1.63, 4.69], [0.64, 3.92, 5.71], [1.5, 5.86, 10.06], [3.43, 8.68, 7.02], [2.36, 6.19, 7.01]]}}, "density": {"method": "The volume that VASP's r²SCAN+rVV10 gave after the learned potential's quench.", "known_error": "It was 4% from the measured density (root mean square) in 45 oxide glasses and dense films.", "g_per_cm3": 4.09}, "thermal_conductivity": {"method": "Calculated by the harmonic theory of Allen and Feldman, in r²SCAN+rVV10 without spin, by our plane-wave PAW DFT code. That relaxed the cell's atoms again at its volume, to 0.003 eV/Å, and found its force constants by perturbation theory, at 500 eV and Γ. They were interpolated to 4×4×4 wavevectors, with the long-ranged forces of the Born charges. A mode's diffusivity sums its couplings to the others by the heat flux, and we gave that sum's delta function a Gaussian's standard deviation of 1.2 meV, which is four spacings of the lower half of the modes. The modes have Bose–Einstein statistics, and the structure is frozen at every temperature. Anharmonicity, the long free paths of sound waves, any electrons' heat and a film's interfaces are left out.", "known_error": "It usually reads low, and it failed its check on films. For about 55 bulk oxide glasses at room temperature, it gave a median 0.8 of the measured value, and 0.65 to 1.1 for eight in ten. About a quarter of those were measured as diffusivities, which we multiplied by our own heat capacities. For 19 oxide and nitride films the median was 0.8 too, but that range was 0.5 to 1.6, and it predicted the changes between one laboratory's films no better than assuming none. In–Zn and In–Ga–Zn oxides read 0.45 to 0.75, and no oxide of Hf or Zr could be checked. Other temperatures are nearly unchecked, and the cold values can be much lower still, as Si₃N₄'s was at 100 K.", "at_300_k_w_per_m_k": 0.666, "along_x_y_and_z_at_300_k_w_per_m_k": [0.645, 0.714, 0.638], "by_temperature_w_per_m_k": {"100 K": 0.357, "150 K": 0.479, "200 K": 0.563, "250 K": 0.622, "300 K": 0.666, "400 K": 0.723, "500 K": 0.758, "600 K": 0.78}}, "dielectric_response": {"method": "Perturbation theory in r²SCAN+rVV10 by our DFT code, on a shifted 2×2×2 mesh, with the ions' part from the harmonic modes at Γ. One soft mode can dominate that part in a cell.", "known_error": "These weren't themselves checked against measurements. In 356 oxide cells both constants were a median 2% above those of a method in VASP, whose static constant erred by about 25% against measured oxides. That one was 1.6 to 1.8 times too high for five of nine films with much La or Zr, and only 0.4 to 0.6 of the four highest measured constants, those of Nb₂O₅, SrTa₂O₆, LaLuO₃ and a bismuth borate.", "electronic_dielectric_constant": 3.02, "static_dielectric_constant": 10.9, "mean_born_charges_e": {"Al": 2.72, "La": 3.96, "O": -1.93, "Si": 3.18}}, "run_times": ["r²SCAN+rVV10 relaxation, perturbation theory with a field and Allen–Feldman sums in our DFT code (102 atoms): 451 s on 16 vCPUs (AMD EPYC)."]}